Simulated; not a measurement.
{"formula": "YAsO4", "space_group": "I4_1/amd", "property": "relaxed structure and ground state", "method": {"name": "B3LYP", "program": "dft", "in_general": "The crystal is relaxed with density functional theory in a plane-wave PAW code, using B3LYP, a hybrid functional that was fitted to molecules, with a fifth of exact exchange, with spin. DFT starts from a learned potential's guess (PET-MAD or PET-OMat) where that lies near the starting structure, and from the starting structure too where the guess goes far. A few collinear magnetic orders are tried wherever a moment survives, and the relaxation keeps the starting symmetry unless such an order lowers it. All this is at 0 K, for perfectly ordered crystals, without zero-point energy, spin–orbit coupling, a Hubbard U or long-range dispersion forces. Here r²SCAN relaxes each crystal first and searches its magnetic orders. B3LYP then relaxes it again on a coarser k-mesh, and its energy is corrected to the usual mesh by the change that r²SCAN shows between the two. In HSE06, where we tested it, that leaves an error of about 2 meV per atom in an insulator, and up to 20 in a metal. Where both functionals give a crystal no moments and a gap of over 0.15 eV, and r²SCAN shows that the coarser mesh displaces its structure, that is corrected in the same way."}, "structure": {"origin_choice": 2, "cell": {"a": 7.121, "c": 6.345}, "sites": [["Y", "4a", 0, 0.75, 0.125], ["As", "4b", 0, 0.25, 0.375], ["O", "16h", 0, 0.0697, 0.2011]], "relaxed_in": "B3LYP", "starting_structure": "a calculated one from the Materials Project", "before_relaxation": {"space_group": "I4_1/amd", "origin_choice": 2, "cell": {"a": 7.068, "c": 6.311}, "sites": [["Y", "4a", 0, 0.75, 0.125], ["As", "4b", 0, 0.25, 0.375], ["O", "16h", 0, 0.0682, 0.2]]}}, "values": {"volume_Å3_per_atom": 13.41, "density_g_per_cm3": 4.7, "formation_energy_eV_per_atom": -2.58, "band_gap_eV": 6.22, "least_direct_gap_eV": 6.22, "magnetic_order": "none"}, "notes_on_the_results": {"notes": ["Relaxed YAsO₄: space group I4_1/amd, 12 atoms in the primitive cell, 13.41 Å³ per atom, 4.70 g/cm³", "Neighbours: Y has 8 O (4 at 2.33 and 4 at 2.44 Å). As has 4 O at 1.69 Å [AsO₄ tetrahedron, angles 99 to 115°]. O has 1 As at 1.69 Å and 2 Y at 2.33 and 2.44 Å. The shortest Y–Y distance is 3.90 Å.", "Formation energy: −2.580 eV per atom, from hcp Y (space group P6_3/mmc, antiferromagnetic in the lowest state that our search found in B3LYP, unlike the real metal), grey As (space group R-3m) and O₂ molecules.", "Magnetism: no moments.", "r²SCAN had relaxed the crystal to 13.10 Å³ per atom.", "Band gap (B3LYP): 6.22 eV, direct, at Γ. On this structure r²SCAN's gap is 4.73 eV, and direct."]}, "run_times": {"this_calculation": ["r²SCAN single point, 4 runs (12 atoms): from 3 s (3×3×3 k-mesh) to 10 s (256 k-points) on 4 vCPUs, summing to 27 s.", "r²SCAN relaxation (12 atoms, 4×4×4 k-mesh, 4 steps): 5 s on 4 vCPUs (Intel Xeon 6975P-C).", "B3LYP relaxation (12 atoms, 3×3×3 k-mesh, 6 steps): 15 s on 16 vCPUs (AMD EPYC).", "r²SCAN single point with band energies, 3 runs (12 atoms, 4×4×4 k-mesh): from 4 s (bands at 9 k-points) to 7 s (bands at 60 k-points) on 4 vCPUs (AMD EPYC), summing to 15 s.", "B3LYP single point with band energies (12 atoms, 32 k-points, bands at 1 k-point): 13 s on 16 vCPUs (AMD EPYC).", "Together these used 11 vCPU-minutes."]}}